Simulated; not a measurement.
{"formula": "Rh5AgIn4", "space_group": "P4/mmm", "property": "relaxed structure and formation energy", "method": {"name": "r²SCAN", "program": "dft", "known_error": "On alloys and other crystals with few anions or none in our tests, it missed measured formation enthalpies by 0.05 eV per atom and volumes by 1.5% on average. Its competing phases and elements may have used any of our builds. Put on one zero, their energies agreed within 0.13 meV per atom in nine of ten, but about one magnetic run in fifty ended in another state."}, "notes": ["A learned potential took the relaxation's first steps, and DFT finished it. No distortion of lower symmetry was looked for, except any that an order of spins or orbitals brings, so the crystal may be unstable against one.", "The hull is built from a list of measured and predicted phases of these elements, in the same method. Most of those were relaxed by a learned potential and then loosely by DFT, which in a few left the potential's cell as it was.", "In our tests the cohesive energies of 22 transition metals missed by 0.4 eV per atom on average, and a compound carries its elements' errors in proportion.", "The states at the Fermi level are averaged over about 0.1 eV.", "A label such as Rh1 counts that element's sites, in the structure's order.", "The formation energy is relative to fcc Rh, fcc Ag and tetragonal In.", "Our list of phases has no other structure of this formula, so none was compared."], "values": {"formation_energy_eV_per_atom": -0.372, "energy_above_hull_meV_per_atom": 40, "cohesive_energy_eV_per_atom": 4.34, "band_gap_eV": 0.0, "states_at_fermi_level_per_eV_per_atom": 0.32, "unenhanced_sommerfeld_coefficient_mJ_per_K2_per_mol_of_atoms": 0.76, "density_g_per_cm3": 11.04, "volume_Å3_per_atom": 16.28, "magnetic_order": "none", "dimensions_of_bonding": 3, "is_polar": false, "nearest_neighbours_Å": {"Rh–In": 2.69, "Rh–Ag": 2.79}, "neighbours": {"Rh1": "8 In at 2.78 Å and 6 Rh (2 at 3.17 and 4 at 3.20 Å)", "Rh2": "8 In (4 at 2.75 and 4 at 2.82 Å) and 6 Rh (1 at 3.13, 1 at 3.17 and 4 at 3.20 Å)", "Rh3": "4 In at 2.69 Å, 4 Ag at 2.79 Å and 6 Rh (1 at 3.13, 4 at 3.20 and 1 at 3.28 Å)", "Ag": "8 Rh at 2.79 Å, 2 In at 3.09 Å and 4 Ag at 3.20 Å", "In1": "8 Rh (4 at 2.75 and 4 at 2.78 Å) and 6 In (4 at 3.20, 1 at 3.22 and 1 at 3.24 Å)", "In2": "8 Rh (4 at 2.69 and 4 at 2.82 Å), 1 Ag at 3.09 Å and 5 In (4 at 3.20 and 1 at 3.24 Å)"}, "lowest_mixture_of_other_formulas": [{"formula": "RhIn", "space_group": "Pm-3m", "share_of_atoms": 0.8, "formation_energy_eV_per_atom": -0.515, "structure_is_from": "the Materials Project"}, {"formula": "Ag", "share_of_atoms": 0.1}, {"formula": "Rh", "share_of_atoms": 0.1}], "energy_above_that_mixture_meV_per_atom": 40}, "structure": {"cell": {"a": 3.201, "c": 15.885}, "sites": [["Rh", "1a", 0, 0, 0], ["Rh", "2g", 0, 0, 0.1996], ["Rh", "2g", 0, 0, 0.3969], ["Ag", "1d", 0.5, 0.5, 0.5], ["In", "2h", 0.5, 0.5, 0.1015], ["In", "2h", 0.5, 0.5, 0.3054]], "relaxed_in": "r²SCAN", "before_relaxation": {"source": "a calculated one from the Alexandria database", "space_group": "P4/mmm", "cell": {"a": 3.233, "c": 16.045}, "sites": [["Rh", "1a", 0, 0, 0], ["Rh", "2g", 0, 0, 0.1997], ["Rh", "2g", 0, 0, 0.3971], ["Ag", "1d", 0.5, 0.5, 0.5], ["In", "2h", 0.5, 0.5, 0.1016], ["In", "2h", 0.5, 0.5, 0.3053]]}}, "notes_on_the_results": {"notes": ["No lower state came from starting with parallel spins."]}, "run_times": {"relaxation_and_ground_state": ["The learned potential PET-MAD, first guess at the structure, which DFT may not use (10 atoms): 21 s on 4 vCPUs (AMD EPYC).", "r²SCAN single point, 5 runs (10 atoms): from 9 s (256 k-points, light settings) to 19 s (256 k-points, spin-polarised, light settings) on 4 vCPUs (AMD EPYC), summing to 72 s.", "r²SCAN relaxation (10 atoms, 256 k-points, 5 steps): 10 s on 16 vCPUs (AMD EPYC).", "r²SCAN single point with band energies (10 atoms, 288 k-points, bands at 145 k-points): 16 s on 16 vCPUs (AMD EPYC).", "Together these used 13 vCPU-minutes."]}}